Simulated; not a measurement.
{"material": "Lu₃Si₅ on GaSb(110)", "family": "semiconductors under one contact", "design": {"semiconductor": "GaSb", "face": "(110)", "contact": "Lu3Si5"}, "name": "Lu₃Si₅ on GaSb(110)", "semiconductor": "GaSb", "semiconductor_face": "(110)", "contact": "Lu3Si5", "contact_structure": "AlB₂ type with ordered vacancies", "contact_space_group": "P-62m", "spin": "none, so any magnetic order is left out", "terminating_element": null, "segregated_element": null, "method": "Periodic cells of alternating semiconductor and contact, each with two interfaces and its own orientation of the contact, which takes the strain. The learned potential PET-MAD chose each cell's endings and arrangement. Our DFT code then relaxed all but the semiconductor's middle in r²SCAN (PAW, 480 eV). A barrier joins r²SCAN's Fermi level to the bulk's HSE06 band edges through the electrostatic potential in that middle, with spin–orbit coupling in the valence edge. It and the interface energy are means of the cell's two interfaces. The interface energy is against the bulk semiconductor and the strained contact, whose strain energy is the learned potential's, at the chemical potentials given, which are in the middle of any range that is left free, and against the pure element for any added atoms. That with no reservoir has each cell at the potentials that favour it least, of those that the two crystals allow. A relaxation has settled once its forces are under 0.12 eV/Å and the next step promises under 0.03 eV, or once they are under 0.35 eV/Å and two steps have gained under 0.03 eV.", "check_against_measurements": {"summary": "The calculated electron barriers were compared with 84 published values, for cleanly laid metals and a few silicides on 16 semiconductors, and their difference between two semiconductors under one contact was 0.42 eV off (root mean square), or 0.38 eV without two partly finished cases. Diamond, SiC, GaN and ZnO were then set aside, as their barriers had been 0.6 to 1.2 eV off in separate checks of changing the contact, and on the other eleven it was 0.30 eV off, against 0.58 eV for predicting none, with barriers that were 0.16 eV too low on average, and nearly 0.4 eV on ZnS, ZnTe and CdTe. The difference between two contacts on one III–V crystal was worse than predicting none, and so was that between two nitrides or other such compounds on Si or Ge. On Ge, counting a later comparison, six of the seven contacts that were calculated under 0.35 eV measure 0.49 to 0.60. The ordered alloys, InAs, GaSb, AlSb, AlP, BP, BAs, BeTe, CdSe, the polar faces of CdS, compound contacts on any of these but Si and Ge, hole barriers, interface energies and the effect of changing the face are unchecked.", "properties": {"electron barrier": {"bar": "missed, with an error in a change of 0.42 eV, against a bar of 0.40 and 1.50 for predicting no change, once two partly finished cases are counted", "least_change_taken_as_resolved": "0.45 eV"}}, "failed": {"a barrier's change between two contacts on one III–V crystal": "an error in a change of 0.22 eV, against a bar of 0.40 and 0.17 for predicting no change", "a barrier's change between two nitrides or other such compounds on Si or Ge": "an error in a change of 0.36 eV, against a bar of 0.40 and 0.26 for predicting no change"}}, "known_limit": "Where our DFT code holds a lanthanide's 4f shell in the core, it uses pslibrary's PAW files with an added f projector. That projector was set by agreement with VASP, so a repeat in VASP isn't wholly independent.", "notes": ["the 4f electrons of Lu are held in the core, as for a trivalent atom", "every interface is clean and at 0 K; the search lets the outer 3 to 4 Å of each crystal mix, which for a reactive metal can take up most or all of the contact, as that may be only 11 Å thick", "the search is short and can miss the lowest arrangement, and the barriers have no image lowering or band bending", "the k-mesh is shifted to leave out the zone's centre, so states at a band's very edge aren't sampled; a negative barrier means that the Fermi level lies in the band, and its size is rough", "VASP supplied the band edges' small steps from the k-mesh to the true extrema, and the spin–orbit shift"], "caution": "Some of these results are doubtful; see the notes after them.", "electron_barrier_eV": 0.13, "hole_barrier_eV": 0.41, "hse06_band_gap_eV": 0.54, "interface_energy_J_per_m2": -0.3, "interface_energy_with_no_reservoir_J_per_m2": 0.35, "values_are": "means over the cells", "cells_without_a_result": 0, "barrier_standard_error_eV": 0.1, "barrier_standard_error_is": "from the 0.14 eV by which such a contact's cells usually scatter", "chemical_potentials_against_the_elements_eV": {"Ga": -0.23, "Sb": -0.23, "Lu": -0.87, "Si": -0.52}, "cells": [{"contact_face": "(10-10)", "contact_strains_percent": [6.8, -4.9], "area_angstrom2": 53.2, "formula": "Ga24Lu16Sb23Si18", "electron_barrier_eV": 0.15, "hole_barrier_eV": 0.38, "interface_energy_J_per_m2": -0.35, "rough_electron_barriers_at_the_semiconductors_upper_and_lower_faces_from_the_field_in_its_middle_eV": [0.25, 0.06], "k_mesh": [4, 4, 1], "largest_force_eV_per_angstrom": 0.054, "relaxation_settled": true, "thickest_mixed_layer_angstrom": 0.4, "contact_atoms": 34, "contact_atoms_over_3.6_angstrom_from_the_semiconductors": 20, "structure_from_the_learned_potential": {"lattice_angstrom": [[4.336, 6.132, 0.0], [-4.336, 6.132, 0.0], [0.069, 0.352, 37.164]], "species": ["Lu", "Lu", "Si", "Si", "Si", "Si", "Lu", "Lu", "Ga", "Lu", "Sb", "Sb", "Sb", "Ga", "Ga", "Ga", "Sb", "Ga", "Sb", "Sb", "Sb", "Ga", "Ga", "Sb", "Sb", "Ga", "Ga", "Sb", "Sb", "Ga", "Ga", "Sb", "Sb", "Ga", "Ga", "Sb", "Sb", "Ga", "Ga", "Sb", "Sb", "Ga", "Ga", "Sb", "Sb", "Ga", "Ga", "Ga", "Ga", "Sb", "Sb", "Sb", "Sb", "Ga", "Ga", "Lu", "Ga", "Lu", "Lu", "Si", "Si", "Si", "Si", "Lu", "Lu", "Lu", "Lu", "Si", "Si", "Si", "Si", "Lu", "Lu", "Si", "Si", "Si", "Si", "Si", "Si", "Lu", "Lu"], "cartesian_positions_angstrom": [[2.114, 7.484, -14.517], [-2.234, 7.536, -14.429], [-0.047, 11.77, -14.057], [-0.048, 5.703, -13.955], [-0.016, 9.396, -13.845], [-0.08, 3.291, -13.794], [2.165, 4.534, -12.368], [-2.215, 4.569, -12.358], [3.099, 7.598, -11.826], [0.144, 7.537, -11.648], [-2.882, 7.492, -11.448], [-0.016, 10.701, -9.979], [0.026, 4.829, -9.922], [-2.063, 2.963, -9.862], [2.129, 3.09, -9.575], [-0.02, 12.178, -7.659], [2.206, 7.688, -7.618], [0.018, 6.159, -7.597], [-2.205, 7.62, -7.516], [0.0, 10.731, -5.42], [0.0, 4.599, -5.42], [-2.168, 9.198, -5.42], [-2.168, 3.066, -5.42], [-2.168, 7.665, -3.252], [2.168, 7.665, -3.252], [0.0, 0.0, -3.252], [0.0, 6.132, -3.252], [0.0, 10.731, -1.084], [0.0, 4.599, -1.084], [-2.168, 9.198, -1.084], [-2.168, 3.066, -1.084], [-2.168, 7.665, 1.084], [2.168, 7.665, 1.084], [-4.336, 6.132, 1.084], [0.0, 6.132, 1.084], [0.0, 10.731, 3.252], [0.0, 4.599, 3.252], [2.168, 3.066, 3.252], [-2.168, 3.066, 3.252], [-2.168, 7.665, 5.42], [2.168, 7.665, 5.42], [-4.336, 6.132, 5.42], [0.0, 6.132, 5.42], [-0.002, 4.556, 7.521], [-0.004, 10.704, 7.548], [2.167, 9.178, 7.632], [-2.173, 9.173, 7.641], [-0.006, 6.104, 9.617], [0.001, 0.02, 9.637], [2.147, 7.67, 9.856], [-2.154, 7.674, 9.877], [0.013, 4.545, 11.731], [-0.01, 10.852, 11.85], [1.576, 8.608, 12.405], [-1.543, 8.539, 12.459], [0.001, 1.736, 12.92], [0.058, 6.801, 13.256], [-2.121, 4.908, 13.882], [2.144, 4.877, 13.895], [0.004, 3.566, 15.249], [0.014, 9.867, 15.31], [-4.326, 6.156, 15.341], [0.01, 5.952, 15.571], [2.104, 7.92, 15.692], [-2.086, 7.923, 15.693], [-2.163, 4.835, 17.366], [2.184, 4.835, 17.374], [0.009, 8.983, 17.49], [0.01, 2.835, 17.472], [0.011, 6.647, 17.906], [0.013, 0.531, 17.725], [2.191, 8.02, 19.256], [-2.176, 8.02, 19.269], [0.016, 10.554, 19.295], [0.01, 4.369, 19.277], [0.01, 6.652, 20.788], [0.014, 0.512, 20.761], [0.009, 8.971, 21.073], [0.008, 2.852, 21.12], [2.174, 4.812, 21.216], [-2.146, 4.828, 21.219]]}, "structure_relaxed_in_r2scan": {"lattice_angstrom": [[4.336, 6.132, 0.0], [-4.336, 6.132, 0.0], [0.031, 0.336, 37.16]], "species": ["Lu", "Lu", "Si", "Si", "Si", "Si", "Lu", "Lu", "Ga", "Lu", "Sb", "Sb", "Sb", "Ga", "Ga", "Ga", "Sb", "Ga", "Sb", "Sb", "Sb", "Ga", "Ga", "Sb", "Sb", "Ga", "Ga", "Sb", "Sb", "Ga", "Ga", "Sb", "Sb", "Ga", "Ga", "Sb", "Sb", "Ga", "Ga", "Sb", "Sb", "Ga", "Ga", "Sb", "Sb", "Ga", "Ga", "Ga", "Ga", "Sb", "Sb", "Sb", "Sb", "Ga", "Ga", "Lu", "Ga", "Lu", "Lu", "Si", "Si", "Si", "Si", "Lu", "Lu", "Lu", "Lu", "Si", "Si", "Si", "Si", "Lu", "Lu", "Si", "Si", "Si", "Si", "Si", "Si", "Lu", "Lu"], "cartesian_positions_angstrom": [[2.151, 7.477, -14.479], [-2.168, 7.515, -14.44], [-0.003, 11.765, -14.074], [-0.01, 5.684, -13.936], [0.02, 9.373, -13.837], [-0.051, 3.271, -13.829], [2.189, 4.521, -12.357], [-2.192, 4.524, -12.347], [3.042, 7.406, -11.677], [0.158, 7.494, -11.601], [-2.851, 7.457, -11.463], [-0.015, 10.709, -9.994], [0.001, 4.793, -9.916], [-2.091, 2.906, -9.851], [2.114, 3.086, -9.588], [-0.029, 12.17, -7.674], [2.196, 7.686, -7.593], [0.008, 6.158, -7.605], [-2.212, 7.633, -7.527], [0.0, 10.731, -5.42], [0.0, 4.599, -5.42], [-2.168, 9.198, -5.42], [-2.168, 3.066, -5.42], [-2.168, 7.665, -3.252], [2.168, 7.665, -3.252], [0.0, 0.0, -3.252], [0.0, 6.132, -3.252], [0.0, 10.731, -1.084], [0.0, 4.599, -1.084], [-2.168, 9.198, -1.084], [-2.168, 3.066, -1.084], [-2.168, 7.665, 1.084], [2.168, 7.665, 1.084], [-4.336, 6.132, 1.084], [0.0, 6.132, 1.084], [0.0, 10.731, 3.252], [0.0, 4.599, 3.252], [2.168, 3.066, 3.252], [-2.168, 3.066, 3.252], [-2.168, 7.665, 5.42], [2.168, 7.665, 5.42], [-4.336, 6.132, 5.42], [0.0, 6.132, 5.42], [0.002, 4.568, 7.514], [0.002, 10.7, 7.532], [2.181, 9.178, 7.635], [-2.177, 9.176, 7.64], [0.001, 6.127, 9.612], [0.005, 0.017, 9.619], [2.159, 7.684, 9.859], [-2.152, 7.686, 9.872], [0.02, 4.584, 11.705], [0.008, 10.868, 11.839], [1.581, 8.59, 12.442], [-1.542, 8.562, 12.469], [0.012, 1.719, 12.828], [0.035, 6.794, 13.23], [-2.093, 4.884, 13.862], [2.126, 4.873, 13.867], [0.016, 3.531, 15.225], [0.021, 9.9, 15.323], [-4.319, 6.198, 15.238], [0.016, 5.912, 15.564], [2.063, 7.894, 15.65], [-2.03, 7.895, 15.645], [-2.136, 4.786, 17.29], [2.156, 4.782, 17.289], [0.011, 8.966, 17.486], [0.01, 2.813, 17.446], [0.012, 6.611, 17.929], [0.011, 0.499, 17.647], [2.21, 8.028, 19.248], [-2.179, 8.032, 19.251], [0.01, 10.545, 19.27], [0.017, 4.341, 19.278], [0.016, 6.63, 20.809], [0.017, 0.459, 20.727], [0.015, 8.966, 21.057], [0.012, 2.811, 21.092], [2.166, 4.769, 21.292], [-2.134, 4.783, 21.289]]}}, {"contact_face": "(10-10)", "contact_strains_percent": [6.8, -4.9], "area_angstrom2": 53.2, "formula": "Ga24Lu15Sb25Si18", "electron_barrier_eV": 0.11, "hole_barrier_eV": 0.43, "interface_energy_J_per_m2": -0.26, "rough_electron_barriers_at_the_semiconductors_upper_and_lower_faces_from_the_field_in_its_middle_eV": [0.02, 0.2], "k_mesh": [4, 4, 1], "largest_force_eV_per_angstrom": 0.061, "relaxation_settled": true, "thickest_mixed_layer_angstrom": 0.1, "contact_atoms": 33, "contact_atoms_over_3.6_angstrom_from_the_semiconductors": 19, "structure_from_the_learned_potential": {"lattice_angstrom": [[4.336, 6.132, 0.0], [-4.336, 6.132, 0.0], [-0.096, -0.167, 38.08]], "species": ["Lu", "Lu", "Si", "Si", "Si", "Si", "Lu", "Lu", "Ga", "Sb", "Sb", "Sb", "Sb", "Ga", "Ga", "Ga", "Ga", "Sb", "Sb", "Sb", "Sb", "Ga", "Ga", "Sb", "Sb", "Ga", "Ga", "Sb", "Sb", "Ga", "Ga", "Sb", "Sb", "Ga", "Ga", "Sb", "Sb", "Ga", "Ga", "Sb", "Sb", "Ga", "Ga", "Sb", "Sb", "Ga", "Ga", "Sb", "Ga", "Sb", "Ga", "Ga", "Ga", "Sb", "Sb", "Sb", "Lu", "Ga", "Lu", "Lu", "Si", "Si", "Si", "Si", "Lu", "Lu", "Lu", "Lu", "Si", "Si", "Si", "Si", "Lu", "Lu", "Si", "Si", "Si", "Si", "Si", "Si", "Lu", "Lu"], "cartesian_positions_angstrom": [[-0.022, 10.782, -16.722], [0.037, 4.65, -16.72], [-2.16, 6.519, -16.405], [2.177, 6.492, -16.353], [2.179, 8.836, -16.236], [-2.156, 8.859, -16.158], [0.001, 1.482, -14.606], [0.018, 7.612, -14.606], [-2.167, 4.666, -14.495], [-0.333, 10.63, -13.723], [0.332, 4.498, -13.717], [-2.159, 7.717, -12.141], [2.176, 7.818, -12.119], [0.04, 6.213, -11.714], [-0.024, 0.08, -11.72], [-2.161, 9.181, -9.872], [-2.161, 3.1, -9.855], [-0.008, 10.729, -9.676], [0.023, 4.595, -9.672], [2.172, 7.7, -7.638], [-2.164, 7.683, -7.636], [4.333, 6.161, -7.55], [0.011, 6.162, -7.549], [0.0, 10.731, -5.42], [0.0, 4.599, -5.42], [-2.168, 9.198, -5.42], [-2.168, 3.066, -5.42], [-2.168, 7.665, -3.252], [2.168, 7.665, -3.252], [0.0, 0.0, -3.252], [0.0, 6.132, -3.252], [0.0, 10.731, -1.084], [0.0, 4.599, -1.084], [-2.168, 9.198, -1.084], [-2.168, 3.066, -1.084], [-2.168, 7.665, 1.084], [2.168, 7.665, 1.084], [-4.336, 6.132, 1.084], [0.0, 6.132, 1.084], [0.0, 10.731, 3.252], [0.0, 4.599, 3.252], [2.168, 3.066, 3.252], [-2.168, 3.066, 3.252], [-2.168, 7.665, 5.42], [2.168, 7.665, 5.42], [-4.336, 6.132, 5.42], [0.0, 6.132, 5.42], [-0.045, 4.553, 7.513], [-2.156, 9.229, 7.598], [0.034, 10.752, 7.618], [2.144, 9.111, 7.66], [-0.061, 6.163, 9.56], [-4.234, 6.025, 9.862], [-2.156, 7.899, 9.927], [2.132, 7.628, 9.976], [-0.707, 4.425, 11.443], [2.315, 4.502, 11.651], [0.947, 10.65, 11.842], [-0.028, 7.562, 12.362], [-0.067, 1.472, 12.364], [-2.223, 8.768, 13.853], [2.096, 8.71, 13.91], [2.117, 6.314, 13.942], [-2.286, 6.378, 13.959], [-0.107, 4.528, 14.433], [-0.07, 10.636, 14.524], [-0.072, 7.544, 15.938], [-0.094, 1.426, 15.944], [-2.246, 3.385, 16.112], [2.072, 3.4, 16.088], [-2.255, 5.73, 16.364], [2.09, 5.719, 16.369], [-0.1, 10.472, 17.899], [-0.075, 4.351, 17.885], [2.084, 7.938, 17.906], [-2.251, 7.965, 17.875], [-2.251, 5.722, 19.305], [2.084, 5.709, 19.35], [-2.253, 3.411, 19.665], [2.077, 3.373, 19.7], [-0.09, 1.403, 19.856], [-0.082, 7.537, 19.859]]}, "structure_relaxed_in_r2scan": {"lattice_angstrom": [[4.336, 6.132, 0.0], [-4.336, 6.132, 0.0], [-0.064, -0.136, 38.126]], "species": ["Lu", "Lu", "Si", "Si", "Si", "Si", "Lu", "Lu", "Ga", "Sb", "Sb", "Sb", "Sb", "Ga", "Ga", "Ga", "Ga", "Sb", "Sb", "Sb", "Sb", "Ga", "Ga", "Sb", "Sb", "Ga", "Ga", "Sb", "Sb", "Ga", "Ga", "Sb", "Sb", "Ga", "Ga", "Sb", "Sb", "Ga", "Ga", "Sb", "Sb", "Ga", "Ga", "Sb", "Sb", "Ga", "Ga", "Sb", "Ga", "Sb", "Ga", "Ga", "Ga", "Sb", "Sb", "Sb", "Lu", "Ga", "Lu", "Lu", "Si", "Si", "Si", "Si", "Lu", "Lu", "Lu", "Lu", "Si", "Si", "Si", "Si", "Lu", "Lu", "Si", "Si", "Si", "Si", "Si", "Si", "Lu", "Lu"], "cartesian_positions_angstrom": [[-0.02, 10.799, -16.77], [0.033, 4.671, -16.768], [-2.164, 6.516, -16.405], [2.174, 6.495, -16.322], [2.175, 8.852, -16.275], [-2.162, 8.858, -16.204], [0.01, 1.494, -14.586], [0.005, 7.63, -14.588], [-2.166, 4.679, -14.55], [-0.287, 10.642, -13.721], [0.292, 4.512, -13.723], [-2.162, 7.707, -12.118], [2.17, 7.795, -12.104], [0.03, 6.204, -11.692], [-0.023, 0.076, -11.693], [-2.164, 9.172, -9.857], [-2.166, 3.089, -9.847], [-0.011, 10.725, -9.657], [0.017, 4.591, -9.656], [2.17, 7.7, -7.626], [-2.166, 7.681, -7.624], [4.33, 6.158, -7.538], [0.01, 6.158, -7.538], [0.0, 10.731, -5.42], [0.0, 4.599, -5.42], [-2.168, 9.198, -5.42], [-2.168, 3.066, -5.42], [-2.168, 7.665, -3.252], [2.168, 7.665, -3.252], [0.0, 0.0, -3.252], [0.0, 6.132, -3.252], [0.0, 10.731, -1.084], [0.0, 4.599, -1.084], [-2.168, 9.198, -1.084], [-2.168, 3.066, -1.084], [-2.168, 7.665, 1.084], [2.168, 7.665, 1.084], [-4.336, 6.132, 1.084], [0.0, 6.132, 1.084], [0.0, 10.731, 3.252], [0.0, 4.599, 3.252], [2.168, 3.066, 3.252], [-2.168, 3.066, 3.252], [-2.168, 7.665, 5.42], [2.168, 7.665, 5.42], [-4.336, 6.132, 5.42], [0.0, 6.132, 5.42], [-0.057, 4.566, 7.528], [-2.171, 9.224, 7.61], [0.021, 10.748, 7.588], [2.13, 9.093, 7.682], [-0.081, 6.146, 9.591], [-4.266, 5.95, 9.848], [-2.194, 7.864, 9.93], [2.132, 7.626, 10.012], [-0.707, 4.383, 11.463], [2.302, 4.47, 11.603], [0.84, 10.429, 11.67], [-0.05, 7.554, 12.364], [-0.04, 1.416, 12.359], [-2.217, 8.753, 13.878], [2.114, 8.686, 13.96], [2.138, 6.292, 13.918], [-2.256, 6.356, 13.994], [-0.068, 4.524, 14.437], [-0.041, 10.622, 14.47], [-0.043, 7.577, 15.87], [-0.083, 1.457, 15.865], [-2.22, 3.401, 16.145], [2.1, 3.398, 16.105], [-2.238, 5.769, 16.404], [2.11, 5.743, 16.344], [-0.084, 10.477, 17.882], [-0.035, 4.332, 17.883], [2.108, 7.913, 17.911], [-2.223, 7.956, 17.893], [-2.224, 5.749, 19.36], [2.106, 5.777, 19.417], [-2.227, 3.421, 19.658], [2.109, 3.414, 19.696], [-0.038, 1.464, 19.978], [-0.08, 7.597, 19.974]]}}], "notes_on_the_results": {"notes": ["at electron barriers under 0.20 eV the Fermi level is inside r²SCAN's own conduction band, whose electrons may hold the barrier up", "a negative interface energy may mean that the two crystals gain by reacting, or may come from where a free chemical potential was put in its range. The barrier is that of the arrangements found, and another search could give a different one", "the search could add or remove atoms at the chemical potentials given, as if from a reservoir, and the interface energy includes what that gained; had the two crystals been their only source, with pure elements left over, the same cells would give 0.35 J/m², or less if those elements reacted in turn", "the calculated gap is 0.2 to 0.4 eV narrower than the measured one"]}, "run_times": ["structure search with the learned potential PET-MAD, 5 runs (81 to 143 atoms): 613 to 1,014 s each on 16 vCPUs (AMD EPYC).", "r²SCAN relaxation in our DFT code, 2 runs (81 to 82 atoms): 254 to 308 s each on 16 vCPUs (AMD EPYC, Intel Xeon).", "r²SCAN single point in our DFT code, 2 runs (81 to 82 atoms): 224 to 483 s each on 16 vCPUs (AMD EPYC, Intel Xeon)."]}